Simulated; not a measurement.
{"formula": "Cu2(OH)3Cl", "space_group": "P2_1/m", "property": "altermagnetism and spin splitting", "method": {"name": "r²SCAN+U+rVV10 (U = 3 eV on Cu)", "program": "dft", "known_error": "Its classing of a given order agreed with a second analysis for all 137 antiferromagnets in our tests, so it is as sure as the calculated order and structure."}, "notes": ["The remaining notes are on the crystal's structure and ground state.", "A real form can lie above another if it is made at high pressure or temperature. DFT can also misrank two forms, as r²SCAN puts rutile above anatase, and hcp Co above bcc.", "In our tests on ten oxides and oxychlorides of divalent Cu, the gap in r²SCAN with a U missed measured ones by 0.4 eV on average, and was from 1.0 too narrow to 0.4 too wide.", "r²SCAN+U+rVV10 can choose the wrong magnetic order, or give one to a crystal that really has none."], "values": {"is_altermagnet": false, "largest_spin_moment_within_a_sphere_μB": 0.74, "best_other_order_less_best_altermagnet_meV_per_magnetic_atom": -3.3}, "structure": {"cell": {"a": 5.593, "b": 6.075, "c": 5.657, "beta": 93.17}, "sites": [["Cu", "2a", 0, 0, 0], ["Cu", "2e", 0.4996, 0.25, 0.9889], ["O", "2e", 0.1272, 0.25, 0.1731], ["O", "4f", 0.317, 0.5067, 0.854], ["H", "2e", 0.0745, 0.25, 0.3337], ["H", "4f", 0.3008, 0.5306, 0.6833], ["Cl", "2e", 0.7952, 0.25, 0.6298]], "relaxed_in": "r²SCAN+U+rVV10 (U = 3 eV on Cu)", "starting_structure": "a measured one from the Crystallography Open Database"}, "ground_state": {"method": "r²SCAN+U+rVV10", "program": "dft", "energy_above_hull_meV_per_atom": 6, "magnetic_order": "antiferromagnetic"}, "notes_on_the_results": {"notes": ["In the calculated order, spins are opposed in all of the Cu2–Cu2 pairs at 3.04 Å and in half of the Cu1–Cu2 pairs at 3.18 Å. An element's sites are numbered as they come in the structure. The real crystal's pattern can be another.", "It isn't an altermagnet, since a translation takes one spin's atoms to the other's, which makes the two spins' bands the same at every k-point. Of the orders that were searched, the best altermagnet lies 3.3 meV per Cu higher. That compares the best order of each sort on the structure and k-points of the search's rougher runs, and so leaves out what each gains by relaxing.", "The remaining notes are on the crystal's structure and ground state.", "The crystal lies 6 meV per atom above another structure of this formula, a measured one (COD 9007718) in space group Pnma."]}}